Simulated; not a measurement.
{"formula": "Ba6MgIn5", "space_group": "Cmmm", "property": "relaxed structure and formation energy", "method": {"name": "r²SCAN", "program": "dft", "known_error": "On alloys and other crystals with few anions or none in our tests, it missed measured formation enthalpies by 0.05 eV per atom and volumes by 1.5% on average. Its competing phases and elements may have used any of our builds. Put on one zero, their energies agreed within 0.13 meV per atom in nine of ten, but about one magnetic run in fifty ended in another state."}, "notes": ["A learned potential took the relaxation's first steps, and DFT finished it. No distortion of lower symmetry was looked for, except any that an order of spins or orbitals brings, so the crystal may be unstable against one.", "The hull is built from a list of measured and predicted phases of these elements, in the same method. Most of those were relaxed by a learned potential and then loosely by DFT, which in a few left the potential's cell as it was.", "The states at the Fermi level are averaged over about 0.1 eV.", "A label such as Ba1 counts that element's sites, in the structure's order.", "The formation energy is relative to bcc Ba, hcp Mg and tetragonal In.", "Our list of phases has no other structure of this formula, so none was compared."], "caution": "Some of these results are doubtful; see the notes after them.", "values": {"formation_energy_eV_per_atom": -0.45, "energy_above_hull_meV_per_atom": 61, "cohesive_energy_eV_per_atom": 2.61, "band_gap_eV": 0.0, "states_at_fermi_level_per_eV_per_atom": 0.54, "unenhanced_sommerfeld_coefficient_mJ_per_K2_per_mol_of_atoms": 1.26, "density_g_per_cm3": 4.99, "volume_Å3_per_atom": 39.45, "magnetic_order": "antiferromagnetic", "kind_of_order_is_decided_in_this_method": true, "net_moment_μB_per_formula_unit": 0.0, "dimensions_of_bonding": 3, "is_polar": false, "nearest_neighbours_Å": {"Ba–In": 3.66, "Ba–Mg": 3.74}, "neighbours": {"Ba1": "6 In (4 at 3.66 and 2 at 3.69 Å), 2 Mg at 3.74 Å and 6 Ba (1 at 4.19, 4 at 4.33 and 1 at 4.38 Å)", "Ba2": "7 In at 3.70 to 3.76 Å, 1 Mg at 3.76 Å and 6 Ba at 4.22 to 4.33 Å", "Mg": "8 Ba (4 at 3.74 and 4 at 3.76 Å)", "In1": "8 Ba (4 at 3.69 and 4 at 3.75 Å)", "In2": "8 Ba (2 at 3.66, 4 at 3.72 and 2 at 3.76 Å)", "In3": "8 Ba (2 at 3.66, 2 at 3.70 and 4 at 3.71 Å) [cube]"}, "lowest_mixture_of_other_formulas": [{"formula": "BaIn", "space_group": "Cmcm", "share_of_atoms": 0.667, "formation_energy_eV_per_atom": -0.579, "structure_is_from": "the Materials Project"}, {"formula": "Ba2MgIn", "space_group": "Cmcm", "share_of_atoms": 0.333, "formation_energy_eV_per_atom": -0.375, "structure_is_from": "Alexandria"}], "energy_above_that_mixture_meV_per_atom": 61}, "structure": {"cell": {"a": 6.065, "b": 18.212, "c": 8.572}, "sites": [["Ba", "4k", 0, 0, 0.2554], ["Ba", "8n", 0, 0.3306, 0.251], ["Mg", "2b", 0.5, 0, 0], ["In", "2c", 0.5, 0, 0.5], ["In", "4i", 0, 0.161, 0], ["In", "4j", 0, 0.1649, 0.5]], "relaxed_in": "r²SCAN", "before_relaxation": {"source": "a calculated one from the Alexandria database", "space_group": "Cmmm", "cell": {"a": 6.044, "b": 18.135, "c": 8.639}, "sites": [["Ba", "4k", 0, 0, 0.254], ["Ba", "8n", 0, 0.3316, 0.2515], ["Mg", "2b", 0.5, 0, 0], ["In", "2c", 0.5, 0, 0.5], ["In", "4i", 0, 0.1645, 0], ["In", "4j", 0, 0.1647, 0.5]]}}, "notes_on_the_results": {"notes": ["The relaxed crystal is itself among the listed phases, one from Alexandria.", "Only some starts reach its moments, and DFT often gives such a metal moments that the real one lacks, so this one's may not be real."]}, "run_times": {"relaxation_and_ground_state": ["The learned potential PET-MAD, first guess at the structure, which DFT may not use (12 atoms): 18 s on 4 vCPUs (AMD EPYC).", "r²SCAN single point, 7 runs (12 atoms): from 11 s (72 k-points, light settings) to 68 s (72 k-points, spin-polarised, light settings) on 4 vCPUs (AMD EPYC), summing to 3.5 min.", "r²SCAN single point, 10 runs (24 atoms, spin-polarised, light settings): from 18 s to 65 s (both of those: 40 k-points) on 16 vCPUs (AMD EPYC), summing to 5.5 min.", "r²SCAN relaxation, 3 runs: from 15 s (12 atoms, 72 k-points, 5 steps) to 76 s (24 atoms, 96 k-points, spin-polarised, 4 steps) on 16 vCPUs (AMD EPYC), summing to 1.9 min.", "r²SCAN single point with band energies (24 atoms, 96 k-points, bands at 80 k-points, spin-polarised): 2.3 min on 16 vCPUs (AMD EPYC).", "Together these used 2.8 vCPU-hours."]}}